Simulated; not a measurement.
{"what": "The passage of one Y atom through monolayer h-BN with a single B vacancy.", "series": ["Metals through monolayer h-BN with a single B vacancy (the metal changes)", "Y through openings in monolayer h-BN (the opening changes)"], "method": "Plane-wave PAW DFT in our DFT code, with a smooth cutoff about 510 eV, Gaussian smearing of 0.01 eV, a dipole correction and a search for lower electronic states at each minimum and top. Structures, and every value that names no other method, are from r²SCAN+rVV10 on Γ alone, at its own lattice constant. The values of HSE06+rVV10, rev-vdW-DF2, RPBE are single points at those structures, and not their own minima or saddles. HSE06's rVV10 has our DFT code's own fitted damping. RPBE has no dispersion. The periodic cell is neutral, with one guest, and the sheet free-standing, with no substrate, metal film or field. Energies are static, with no zero-point or thermal terms, and with collinear spin and no spin–orbit coupling.", "search": "The learned potential PET-MAD-S 1.6 proposed the structures: it dropped the atom on up to ten spots of each face (or of one, where they're alike) and put it at 16 random places in the sheet, all within 2.3 Å of the defect's middle, and relaxed 14 ways through, of which 1 had its minima relaxed in DFT. The minima and tops given here were then relaxed in r²SCAN+rVV10, with every atom free and the cell fixed, the tops by a climbing elastic band. The atom was also dropped into the widest channel in r²SCAN+rVV10 itself. The path is the lowest over all those hops, which may be joined through copies by symmetry. Hops that looked far lower than the highest weren't climbed. No path was tried on which the atom stays behind in place of one of the sheet's, so a lower route may exist.", "lab_check": "The barriers are unchecked, as we found no measured one for a metal's passage through a known opening. Against related measurements, mostly on supported sheets or bulk crystals, r²SCAN+rVV10 missed two of our marks. Taking a top under the free atom's energy plus 0.3 eV as passable, it gave 4 of 5 reported outcomes (3 of them inferred with DFT's help), but not the only one that was blocked, Au at bilayer silica. For K on graphene it gave a binding 46% (0.46 eV) stronger, and a height just over 7% lower, than those on graphite, against marks of 25% and 7%. It met our marks on 6 bond lengths in graphene's holes (1.2% off on average; 4 are EXAFS fits of N-doped carbon powders) and on adatoms' sites and magnetism (5 of 6 right, but not Co's site).", "known_errors": "The search can miss a lower path or minimum. A second one, with other random starts and twice the effort, moved 5 of 58 random cases' barriers by over 0.1 eV: one down by 0.4 eV (53%), and four up by 8 to 14%. Another learned potential led DFT to a barrier over 0.1 eV lower in 2 of 27 (by 4 to 5%), and to such a deeper minimum in 1 of 28 (by 7% of its binding). Cells about twice as large moved 10 barriers by 0.05 eV on average (1.5% of their mean, but 45% of the smallest), and their binding energies by up to 7%, though the cases that depend most on the k-mesh weren't among them. In 4 cases VASP, on the same structures, differed by up to 0.02 eV in the barrier (at most 8%) and up to 0.13 eV in the binding energy (29% of that one).", "definitions": "A minimum counts if the guest has pulled none of the sheet's atoms from its place and lies within 3.1 Å of the defect's axis, or else only where no other was found. A landing is the lowest such one that an atom dropped from that side relaxed into, which can lie within the sheet, or at which the proposed paths stopped at over 0.5 Å from the middle on that side, if the way from there has the same top. A barrier is the path's top over that landing, so it leaves out the energy to get away again afterwards. The binding energy is the free atom's and the empty sheet's, less that of the deepest minimum that counts, which needn't lie on the path. A height is over the sheet's middle plane, as that lies about the atom. The solid metal is hcp Y.", "empty_sheet": {"cell": "N36B35", "unstrained_lattice_constant_A": 2.499, "faces_are_alike": true, "widest_straight_channel_radius_to_the_nuclei_A": 1.56, "buckling_A": 0.51, "cell_moment_muB": {"r²SCAN+rVV10": 1.0, "HSE06+rVV10": 1.0, "rev-vdW-DF2": 1.0, "RPBE": 1.0}, "highest_filled_and_lowest_empty_level_from_the_upper_vacuum_eV": {"r²SCAN+rVV10": [-6.07, -4.8], "HSE06+rVV10": [-6.62, -4.47]}, "about": "This is the lowest form that was found from starts near the plain cut. One whose atoms have hopped to other sites could be lower.", "largest_move_as_the_opening_relaxed_A": 0.3}, "free_atom_moment_muB": {"r²SCAN+rVV10": 1.0, "HSE06+rVV10": 1.0, "rev-vdW-DF2": 1.0, "RPBE": 1.0}, "outcome": "In r²SCAN+rVV10 the opening holds the atom 10.9 eV more tightly than the perfect sheet does, so getting away costs more than passing.", "energies": {"barrier_from_above_eV": {"r²SCAN+rVV10": 3.36, "HSE06+rVV10": 3.33, "rev-vdW-DF2": 3.37, "RPBE": 3.25}, "binding_energy_eV": {"r²SCAN+rVV10": 11.51, "HSE06+rVV10": 11.79, "rev-vdW-DF2": 11.53, "RPBE": 10.83}, "top_over_the_free_atom_eV": {"r²SCAN+rVV10": -8.15, "HSE06+rVV10": -8.46, "rev-vdW-DF2": -8.17, "RPBE": -7.57}, "deepest_minimum_over_the_solid_metal_eV": {"r²SCAN+rVV10": -7.18}, "top_over_the_solid_metal_eV": {"r²SCAN+rVV10": -3.81}, "deepest_minimum_over_an_adatom_on_the_perfect_sheet_eV": {"r²SCAN+rVV10": -10.9, "HSE06+rVV10": -11.27, "rev-vdW-DF2": -10.96, "RPBE": -10.88}, "top_over_an_adatom_on_the_perfect_sheet_eV": {"r²SCAN+rVV10": -7.53, "HSE06+rVV10": -7.93, "rev-vdW-DF2": -7.59, "RPBE": -7.63}}, "agreement": {"barrier_from_above": "The 4 functionals span 0.12 eV (4% of r²SCAN+rVV10's value), and agree on the sign.", "binding_energy": "The 4 functionals span 0.96 eV (8% of r²SCAN+rVV10's value), and agree on the sign.", "top_over_the_free_atom": "The 4 functionals span 0.89 eV (11% of r²SCAN+rVV10's value), and agree on the sign."}, "rates": {"about": "log₁₀ of the passages a second of an atom at the upper landing, by Arrhenius's law with an assumed, and not calculated, attempt frequency of 10¹³ per second. It leaves out getting away on the far side, and the atom's leaving by easier ways.", "at_100_C": {"r²SCAN+rVV10": -32.4, "HSE06+rVV10": -32.0, "rev-vdW-DF2": -32.5, "RPBE": -30.9, "spread_in_decades": 1.6}, "at_400_C": {"r²SCAN+rVV10": -12.2, "HSE06+rVV10": -11.9, "rev-vdW-DF2": -12.2, "RPBE": -11.3, "spread_in_decades": 0.9}}, "landing_from_above": {"height_A": 1.59, "nearest_neighbours_A": {"N": [2.09, 2.09, 2.09]}, "guest_hirshfeld_moment_muB": 0.0, "guest_bader_charge_e": 1.95, "largest_move_of_a_sheet_atom_A": 1.03, "cell_moment_muB": {"r²SCAN+rVV10": 0.0, "HSE06+rVV10": 0.0, "rev-vdW-DF2": 0.0, "RPBE": 0.0}, "highest_filled_and_lowest_empty_level_from_the_upper_vacuum_eV": {"r²SCAN+rVV10": [-4.9, -1.57], "HSE06+rVV10": [-5.42, -1.81]}}, "top_of_the_path": {"height_A": 0.12, "nearest_neighbours_A": {"N": [2.05, 2.05, 2.08], "B": [2.64, 2.64, 2.65, 2.65, 2.66, 2.66]}, "guest_hirshfeld_moment_muB": 0.0, "guest_bader_charge_e": 2.03, "largest_move_of_a_sheet_atom_A": 1.23, "cell_moment_muB": {"r²SCAN+rVV10": 0.0, "HSE06+rVV10": 0.0, "rev-vdW-DF2": 0.0, "RPBE": 0.0}, "highest_filled_and_lowest_empty_level_from_the_upper_vacuum_eV": {"r²SCAN+rVV10": [-5.89, -2.23], "HSE06+rVV10": [-6.6, -2.18]}, "energy_of_bending_the_sheet_alone_eV": 2.49}, "path": {"about": "From above to below, in r²SCAN+rVV10. Energies count from the landing from above, and the images' include the smearing's entropy.", "steps": [{"minimum_eV": 0.0, "height_A": 1.59, "nearest_neighbours_A": {"N": [2.09, 2.09, 2.09]}}, {"hop": "climbed", "top_eV": 3.36, "images_height_A": [1.59, 1.51, 1.24, 0.12, -1.01, -1.38, -1.54, -1.59], "images_eV": [0.0, 0.11, 0.86, 3.36, 1.32, 0.51, 0.13, 0.0], "images_cell_moment_muB": [0, 0, 0, 0, 0, 0, 0, 0]}, {"minimum_eV": 0.0, "height_A": -1.59, "nearest_neighbours_A": {"N": [2.09, 2.09, 2.09]}}], "crosses_this_far_from_the_axis_A": 0.0}, "structures": {"about": "Cartesian positions in Å, from r²SCAN+rVV10, of the guest and of 24 of the sheet's atoms about its way.", "cell": [[14.996, 0.0, 0.0], [-7.498, 12.987, 0.0], [0.0, 0.0, 14.0]], "empty": ["N 1.34 -0.78 0.00", "B -1.26 2.16 0.10", "N 0.02 1.59 0.26", "N -1.25 3.62 0.09", "B 1.22 -2.18 0.00", "N 2.50 -2.89 0.01", "B 2.50 0.03 0.00", "N 3.75 -0.72 -0.01", "B 1.28 2.18 0.10", "N 2.52 1.46 0.01", "B 0.00 4.34 0.08", "N 1.26 3.63 0.08", "B 3.74 -2.16 0.00", "B 3.76 2.18 0.00", "N -3.76 -0.73 -0.09", "B -3.75 -2.17 -0.08", "N -2.51 -2.91 -0.08", "B -2.50 0.01 -0.10", "N -1.37 -0.81 -0.26", "B -3.75 2.16 0.00", "N -2.50 1.44 0.00", "B 0.00 -4.35 0.00", "B -1.25 -2.20 -0.10", "N -0.01 -2.91 -0.02"], "landing_from_above": ["Y -0.02 0.00 2.06", "N 1.43 -0.83 0.81", "B -1.25 2.22 0.40", "N 0.00 1.66 0.79", "N -1.26 3.63 0.05", "B 1.30 -2.19 0.42", "N 2.51 -2.91 0.08", "B 2.55 -0.03 0.43", "N 3.77 -0.72 0.08", "B 1.25 2.22 0.42", "N 2.50 1.45 0.40", "B 0.00 4.34 -0.03", "N 1.26 3.63 0.06", "B 3.76 -2.17 -0.01", "B 3.74 2.16 0.13", "N -3.77 -0.72 0.02", "B -3.75 -2.17 -0.07", "N -2.51 -2.91 0.02", "B -2.55 -0.03 0.38", "N -1.44 -0.83 0.77", "B -3.74 2.16 0.10", "N -2.50 1.44 0.36", "B 0.00 -4.32 0.12", "B -1.30 -2.19 0.39", "N 0.00 -2.89 0.38"], "top_of_the_path": ["Y -0.02 -0.01 0.41", "N 1.57 -1.06 1.18", "B -1.28 2.31 0.42", "N -0.13 1.89 1.18", "N -1.27 3.68 0.02", "B 1.36 -2.26 0.42", "N 2.55 -2.94 0.02", "B 2.60 -0.13 0.83", "N 3.81 -0.75 0.33", "B 1.19 2.32 0.83", "N 2.43 1.40 0.74", "B 0.00 4.37 0.08", "N 1.25 3.67 0.32", "B 3.79 -2.19 0.08", "B 3.70 2.14 0.42", "N -3.79 -0.73 -0.28", "B -3.77 -2.18 -0.29", "N -2.53 -2.92 -0.28", "B -2.54 -0.03 -0.43", "N -1.44 -0.83 -0.87", "B -3.72 2.15 -0.07", "N -2.43 1.42 0.00", "B 0.00 -4.29 -0.07", "B -1.30 -2.18 -0.43", "N 0.01 -2.81 0.00"]}, "run_times": ["relaxation with r²SCAN+rVV10 in our DFT code (2 atoms): 4 s on 8 vCPUs (AMD EPYC).", "starting structures, relaxed by the learned potential PET-MAD-S 1.6 (71 atoms): 75 s on 4 vCPUs (AMD EPYC).", "r²SCAN+rVV10 relaxations in our DFT code, with searches for lower electronic states, 17 runs (71 to 72 atoms): 71 to 225 s each on 16 vCPUs (AMD EPYC).", "a search for resting places and paths, by the learned potential PET-MAD-S 1.6 (72 atoms): 740 s on 8 vCPUs (AMD EPYC).", "r²SCAN+rVV10 climbing elastic band in our DFT code, with a search for lower electronic states at its top (72 atoms): 330 s on 16 vCPUs (AMD EPYC).", "single points in our DFT code, with searches for lower electronic states, by r²SCAN+rVV10, rev-vdW-DF2, RPBE, 4 runs (1 to 72 atoms): 56 to 156 s each on 16 vCPUs (AMD EPYC, Intel Xeon).", "HSE06+rVV10 single point in our DFT code, started from r²SCAN+rVV10's, with searches for lower electronic states, 4 runs (1 to 72 atoms): 17 to 27 s each on one H200.", "single points in our DFT code, with searches for lower electronic states, by r²SCAN+rVV10 (71 atoms): 65 s on 16 vCPUs (Intel Xeon).", "r²SCAN+rVV10 relaxation of the solid metal in our DFT code (2 atoms): 53 s on 8 vCPUs (AMD EPYC)."]}